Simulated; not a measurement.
{"formula": "RhAl2", "space_group": "Fd-3m", "property": "relaxed structure and formation energy", "method": {"name": "r²SCAN", "program": "dft", "known_error": "On alloys and other crystals with few anions or none in our tests, it missed measured formation enthalpies by 0.05 eV per atom and volumes by 1.5% on average. Its competing phases and elements may have used any of our builds. Put on one zero, their energies agreed within 0.13 meV per atom in nine of ten, but about one magnetic run in fifty ended in another state."}, "notes": ["A learned potential took the relaxation's first steps, and DFT finished it. No distortion of lower symmetry was looked for, except any that an order of spins or orbitals brings, so the crystal may be unstable against one.", "The hull is built from a list of measured and predicted phases of these elements, in the same method. Most of those were relaxed by a learned potential and then loosely by DFT, which in a few left the potential's cell as it was.", "In our tests the cohesive energies of 22 transition metals missed by 0.4 eV per atom on average, and a compound carries its elements' errors in proportion.", "The states at the Fermi level are averaged over about 0.1 eV.", "A label such as Al1 counts that element's sites, in the structure's order.", "The formation energy is relative to fcc Rh and fcc Al.", "Our list of phases has no other structure of this formula, so none was compared."], "values": {"formation_energy_eV_per_atom": -0.846, "energy_above_hull_meV_per_atom": 33, "cohesive_energy_eV_per_atom": 5.05, "band_gap_eV": 0.0, "states_at_fermi_level_per_eV_per_atom": 0.37, "unenhanced_sommerfeld_coefficient_mJ_per_K2_per_mol_of_atoms": 0.88, "density_g_per_cm3": 5.84, "volume_Å3_per_atom": 14.88, "magnetic_order": "none", "dimensions_of_bonding": 3, "is_polar": false, "nearest_neighbours_Å": {"Rh–Al": 2.49}, "neighbours": {"Rh": "9 Al (3 at 2.49, 3 at 2.55 and 3 at 2.74 Å) and 3 Rh at 3.12 Å [distorted icosahedron]", "Al1": "6 Rh at 2.55 Å and 6 Al at 2.79 Å [distorted icosahedron]", "Al2": "4 Rh (2 at 2.49 and 2 at 2.74 Å) and 10 Al (2 at 2.79, 4 at 2.92 and 4 at 3.21 Å)"}, "lowest_mixture_of_other_formulas": [{"formula": "Rh2Al5", "space_group": "P6_3/mmc", "share_of_atoms": 0.778, "formation_energy_eV_per_atom": -0.797, "structure_is_from": "the Materials Project"}, {"formula": "RhAl", "space_group": "Pm-3m", "share_of_atoms": 0.222, "formation_energy_eV_per_atom": -1.167, "structure_is_from": "the Materials Project"}], "energy_above_that_mixture_meV_per_atom": 33}, "structure": {"origin_choice": 2, "cell": {"a": 11.261}, "sites": [["Rh", "32e", 0.2229, 0.2229, 0.2229], ["Al", "16c", 0, 0, 0], ["Al", "48f", 0.4232, 0.125, 0.125]], "relaxed_in": "r²SCAN", "before_relaxation": {"source": "a calculated one from the Alexandria database", "space_group": "Fd-3m", "origin_choice": 2, "cell": {"a": 11.33}, "sites": [["Rh", "32e", 0.2228, 0.2228, 0.2228], ["Al", "16c", 0, 0, 0], ["Al", "48f", 0.4251, 0.125, 0.125]]}}, "notes_on_the_results": {"notes": ["The relaxed crystal is itself among the listed phases, one from Alexandria.", "No lower state came from starting with parallel spins."]}, "run_times": {"relaxation_and_ground_state": ["The learned potential PET-MAD, first guess at the structure, which DFT may not use (24 atoms): 14 s on 4 vCPUs (AMD EPYC).", "r²SCAN single point, 5 runs (24 atoms): from 13 s (7×7×7 k-mesh) to 22 s (5×5×5 k-mesh, spin-polarised, light settings) on 4 vCPUs (Intel Xeon), summing to 85 s.", "r²SCAN relaxation (24 atoms, 5×5×5 k-mesh, 5 steps): 14 s on 4 vCPUs (Intel Xeon 6975P-C).", "r²SCAN single point with band energies (24 atoms, 5×5×5 k-mesh, bands at 47 k-points): 14 s on 4 vCPUs (Intel Xeon 6975P-C).", "Together these used 8.5 vCPU-minutes."]}}